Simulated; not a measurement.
{"formula": "ZnIn2GeN4", "space_group": "I-42m", "property": "Seebeck coefficient against doping and temperature", "of": {"carriers": "electrons"}, "method": {"name": "Boltzmann equation at a constant relaxation time, on HSE06's bands with spin–orbit coupling, as our own script fitted them to its levels and r²SCAN's", "program": "The DFT code and BoltzTraP2 26.3.1", "known_error": "In our tests on 16 doped crystals with gaps under 1 eV in r²SCAN, it missed 66 measured coefficients by 20 μV/K in the median, and nine in ten by under 70."}, "notes": ["BoltzTraP2 interpolated the bands from 215 k-points that symmetry leaves distinct, and misses further points near the edges by about 2 meV.", "Each mass is that of one parabolic band with as many electrons and the same conductivity or Seebeck coefficient.", "The values without an axis are for grains of all orientations side by side.", "While one sign of carrier conducts, the coefficient depends on how the relaxation time changes with energy, and not on its length. The second set of values has scattering in proportion to the density of states, which in doped crystals missed measurements by more, nearly always falling short, and sometimes had the wrong sign.", "The highest power factor is sought among the dopings of 10¹⁷ to 10²¹ per cm³ that give the coefficient the carriers' own sign, and leave the Fermi level within 0.5 eV of the gap.", "Doping only moves the Fermi level in the static crystal's bands, which is crude at 10²¹ per cm³. Phonon drag and polarons are left out, and whether the crystal can be so doped or so heated isn't calculated."], "caution": "Some of these results are doubtful; see the notes after them.", "structure": {"cell": {"a": 4.774, "c": 9.396}, "sites": [["Zn", "2a", 0, 0, 0], ["In", "4d", 0, 0.5, 0.25], ["Ge", "2b", 0, 0, 0.5], ["N", "8i", 0.2318, 0.2318, 0.3896]], "relaxed_in": "r²SCAN", "starting_structure": "a calculated one from the Alexandria database"}, "values": {"net_doping_per_cm3": [1e+18, 1e+19, 1e+20, 1e+21], "seebeck_coefficient_microvolt_per_K": {"300 K": [-242, -86, -24, null], "600 K": [-331, -152, -47, null], "900 K": [-387, -200, -70, null]}, "seebeck_coefficient_with_scattering_by_density_of_states_microvolt_per_K": {"300 K": [-193, -52, -7, null], "600 K": [-277, -104, -16, null], "900 K": [-328, -144, -27, null]}, "seebeck_coefficient_by_axis_microvolt_per_K": {"a": {"300 K": [-242, -86, -23, null], "600 K": [-331, -152, -47, null], "900 K": [-387, -200, -69, null]}, "c": {"300 K": [-242, -87, -24, null], "600 K": [-332, -153, -48, null], "900 K": [-388, -202, -71, null]}}, "conductivity_over_relaxation_time_1e18_per_ohm_m_s": {"300 K": [0.2, 1.8, 13, null], "600 K": [0.18, 1.7, 13, null], "900 K": [0.17, 1.6, 13, null]}, "conductivity_over_relaxation_time_by_axis_1e18_per_ohm_m_s": {"a": {"300 K": [0.2, 1.9, 13, null], "600 K": [0.19, 1.8, 13, null], "900 K": [0.17, 1.7, 13, null]}, "c": {"300 K": [0.19, 1.7, 13, null], "600 K": [0.17, 1.7, 13, null], "900 K": [0.16, 1.6, 12, null]}}, "undoped_seebeck_coefficient_microvolt_per_K": {"900 K": -623}, "undoped_seebeck_coefficient_with_scattering_by_density_of_states_microvolt_per_K": {"900 K": -816}, "undoped_seebeck_coefficient_by_axis_microvolt_per_K": {"a": {"900 K": -646}, "c": {"900 K": -575}}, "undoped_conductivity_over_relaxation_time_1e18_per_ohm_m_s": {"900 K": 0.00063}, "undoped_conductivity_over_relaxation_time_by_axis_1e18_per_ohm_m_s": {"a": {"900 K": 0.00064}, "c": {"900 K": 0.00062}}, "undoped_carriers_of_each_sign_per_cm3": {"900 K": 3300000000000000.0}, "fermi_level_above_the_conduction_band_bottom_eV": {"300 K": [0.0, 0.11, 0.45, null], "600 K": [-0.06, 0.09, 0.45, null], "900 K": [-0.15, 0.05, 0.43, null]}, "conductivity_mass_in_electron_masses": {"300 K": [0.14, 0.16, 0.21, null], "600 K": [0.15, 0.16, 0.22, null], "900 K": [0.17, 0.17, 0.22, null]}, "seebeck_mass_in_electron_masses": {"300 K": [0.14, 0.14, 0.17, null], "600 K": [0.14, 0.14, 0.17, null], "900 K": [0.15, 0.15, 0.17, null]}, "highest_power_factor_over_relaxation_time_1e10_W_per_m_K2_s": {"300 K": 1.5, "600 K": 4.0, "900 K": 7.3}, "doping_at_that_power_factor_per_cm3": {"300 K": 4e+18, "600 K": 1e+19, "900 K": 3e+19}, "seebeck_coefficient_at_that_power_factor_microvolt_per_K": {"300 K": -134, "600 K": -134, "900 K": -132}, "gap_of_these_bands_eV": 1.54}, "ground_state": {"method": "r²SCAN", "program": "dft", "energy_above_hull_meV_per_atom": 47, "magnetic_order": "none"}, "notes_on_the_results": {"notes": ["The bands are r²SCAN's, corrected by a fit to HSE06's own levels at 43 k-points. Near the edges the fit misses a point that is left out of it by about 3 meV, on average.", "The bands have a gap of 1.54 eV, against a gap of 0.77 eV in r²SCAN with spin–orbit coupling.", "Within 0.3 eV of their bottom, the conduction bands have minima at Γ (one valley).", "The undoped values hang on the gap, and the coefficient above all on the assumption that electrons and holes have the same relaxation time. At 900 K they hold only for a perfect crystal, since a real one's defects can outnumber so few carriers. At 900 K the coefficient can be tens of μV/K off, since the sums count no state over 18 kT from the Fermi level. At 300 and 600 K the gap is too wide for the sums to give them.", "A null Seebeck coefficient at one doping is where the Fermi level would lie over 0.5 eV beyond the gap, which wasn't calculated.", "The remaining notes are on the crystal's structure and ground state.", "At its size, the gap in r²SCAN is typically 20 to 40% too narrow, by our tests, and can be under half the real one."]}, "run_times": {"this_property": ["r²SCAN+SOC single point with band energies, 3 runs (8 atoms, 200 k-points): from 14 s (bands at 48 k-points) to 17 s (bands at 121 k-points) on 16 vCPUs, summing to 45 s.", "r²SCAN+SOC single point with band energies, 4 runs (8 atoms, 200 k-points): from 10 s (bands at 9 k-points) to 19 s (bands at 13 k-points) on 4 vCPUs, summing to 54 s.", "Gaussian-process model of a hybrid's correction to the bands, 3 runs: 2 s each on 4 vCPUs (AMD EPYC), summing to 6 s.", "HSE06+SOC single point with band energies, 2 runs (8 atoms, 75 k-points, light settings): 99 s (bands at 13 k-points) and 1.8 min (bands at 18 k-points) on 16 vCPUs (AMD EPYC).", "BoltzTraP2, band interpolation and Boltzmann transport (8 atoms, 12 bands, 215 irreducible k-points): 19 s on 4 vCPUs (AMD EPYC).", "BoltzTraP2, band interpolation and search for valleys (8 atoms, 12 bands, 215 irreducible k-points): 21 s on 4 vCPUs (AMD EPYC).", "Together these used 74 vCPU-minutes."]}}